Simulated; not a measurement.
{"property": "energy of a planar fault", "host": "InN", "host_structure": "wurtzite", "fault": "extrinsic stacking fault on (0 0 0 1)", "series": ["The extrinsic stacking fault on (0 0 0 1) in wurtzite crystals", "Planar faults in wurtzite InN"], "definition": "The energy is the excess over the perfect crystal, for each unit of the fault's area.", "method": "r²SCAN, with plane waves and PAW, in a periodic cell of 38 atoms with no vacuum, and one fault in its 54 Å. The stacking defines the structure, so none was searched for. The atoms and the cell relaxed along the normal, keeping the threefold symmetry. The plane waves faded out smoothly about a cutoff of 510 eV, with Gaussian smearing of 0.01 eV, and energies are taken to zero width. It was relaxed on 8×8×1 k-points, and its energy is on 13×13×1. The DFT code's search for lower electronic states ran on each final structure, and included magnetic ones. HSE06, PBEsol and LDA repeated it as single points on r²SCAN's structures, at 480, 480 and 480 eV. The structures were scaled by 0.998 for PBEsol and 0.988 for LDA, which brings the pure host to that functional's own volume. HSE06 took the coarser mesh, and its energies add r²SCAN's change from that to the finer one. TASK gave band edges alone. There is no spin–orbit coupling, and no vibration or temperature. Neighbours are listed out to 2.64 Å, or to 1.22 times the nearest one's distance if that is more.", "known_errors": "Against measured intrinsic, I2 and single Shockley faults in 20 semiconductors, the median error was 10% (6 mJ/m²) in r²SCAN, 11% in HSE06, 18% in PBEsol and 29% in LDA. r²SCAN missed by a factor of 1.7 to 4.6 in ZnO, where it was low, and in GaN, InN, BeO, ZnS and ZnSe, where it was high. Other stackings' energies weren't checked. Cells half as long again moved 14 faults' energies by 1.2 mJ/m² (0.5%) on average, and at most by 9 (2.5%).", "fault_energy_mJ_per_m2": {"r2SCAN": 126, "HSE06": 152, "PBEsol": 103, "LDA": 103}, "agreement": "The methods agree on the sign. They span 49, or 40% of their mean size.", "band_edges": {"about": "These are one-electron levels of the repeated cell, with no exciton. Each shift is from the perfect crystal's edge, aligned by the atoms' potentials midway between faults, and a narrowing over the gap means that the bands overlap. r²SCAN looked for the edges at the crystal's valleys and along lines of the plane's zone, and the other functionals took its best k-points, which are in the cell's first two reciprocal vectors. A share is a level's within 8 Å of a fault's middle, where 32% of the atoms lie. A level that the fault binds weakly or repels depends on the faults' spacing, and on the field that their steps of potential leave between them. A shift away from the gap comes from the repetition, and a lone fault has none. Against 12 measured falls of an exciton's energy at stacking faults, HSE06's narrowing had a median error of 23% (0.03 eV). It was within 15% for six of seven faults in 4H-SiC and 78% too large for the (4,1) fault, and 31 to 52% too small in GaN, ZnO and GaAs. Other boundaries' levels weren't checked. Cells half as long again moved five narrowings by 0.02 eV (14%) on average, and more than doubled 3C-SiC's, which is polar.", "HSE06": {"perfect_gap_eV": 0.679, "narrowing_eV": 0.126, "last_filled_level": {"shift_eV": 0.078, "share_near_a_fault": 0.5, "k_in_the_plane": [0.0, 0.0]}, "first_empty_level": {"shift_eV": -0.048, "share_near_a_fault": 0.38, "k_in_the_plane": [0.0, 0.0]}}, "r2SCAN": {"perfect_gap_eV": 0.08, "narrowing_eV": 0.08, "last_filled_level": {"shift_eV": 0.064, "share_near_a_fault": 0.5, "k_in_the_plane": [0.0, 0.0]}, "first_empty_level": {"shift_eV": -0.016, "share_near_a_fault": 0.5, "k_in_the_plane": [0.0, 0.0]}}, "TASK": {"perfect_gap_eV": 0.597, "narrowing_eV": 0.139, "last_filled_level": {"shift_eV": 0.084, "share_near_a_fault": 0.5, "k_in_the_plane": [0.0, 0.0]}, "first_empty_level": {"shift_eV": -0.055, "share_near_a_fault": 0.39, "k_in_the_plane": [0.0, 0.0]}}, "agreement_on_the_narrowing": "The methods agree on the sign. They span 0.059, or 51% of their mean size."}, "rise_in_an_electron's_potential_energy_across_the_fault_towards_the_cation_face_eV": {"r2SCAN": -0.281, "HSE06": -0.342, "PBEsol": -0.246, "LDA": -0.248}, "at_the_fault_r2SCAN": {"energy_for_each_cell_of_the_plane_meV": 85.6, "area_of_that_cell_ang2": 10.9, "on_the_coarser_mesh_mJ_per_m2": 126, "expansion_along_the_normal_ang": 0.058, "before_relaxing_mJ_per_m2": 129, "layers_by_cubic_or_hexagonal_stacking": "hhhhhhhhccchhhhhhhh", "nearest_inequivalent_atoms": [{"element": "N", "height_ang": -4.66, "stacking": "hexagonal", "neighbours_ang": "3 In at 2.163, 1 In at 2.168", "bader_charge_e": -1.54}, {"element": "In", "height_ang": -3.97, "stacking": "cubic", "neighbours_ang": "3 N at 2.163, 1 N at 2.174", "bader_charge_e": 1.55}, {"element": "N", "height_ang": -1.79, "stacking": "cubic", "neighbours_ang": "3 In at 2.165, 1 In at 2.174", "bader_charge_e": -1.53}, {"element": "In", "height_ang": -1.09, "stacking": "cubic", "neighbours_ang": "3 N at 2.165, 1 N at 2.174", "bader_charge_e": 1.53}, {"element": "N", "height_ang": 1.09, "stacking": "cubic", "neighbours_ang": "3 In at 2.165, 1 In at 2.174", "bader_charge_e": -1.53}, {"element": "In", "height_ang": 1.79, "stacking": "cubic", "neighbours_ang": "3 N at 2.165, 1 N at 2.175", "bader_charge_e": 1.53}, {"element": "N", "height_ang": 3.96, "stacking": "cubic", "neighbours_ang": "3 In at 2.164, 1 In at 2.175", "bader_charge_e": -1.54}, {"element": "In", "height_ang": 4.66, "stacking": "hexagonal", "neighbours_ang": "3 N at 2.164, 1 N at 2.169", "bader_charge_e": 1.54}]}, "perfect_crystal_r2SCAN": {"space_group": "P6_3mc (186)", "unstrained_cell_to_which_the_indices_refer": {"a_ang": 3.548, "b_ang": 3.548, "c_ang": 5.722, "alpha": 90.0, "beta": 90.0, "gamma": 120.0}, "bulk_modulus_at_fixed_shape_and_sites_GPa": 140, "unstrained_gap_eV": 0.08, "atoms": [{"element": "N", "neighbours_ang": "3 In at 2.161, 1 In at 2.171", "bader_charge_e": -1.55}, {"element": "In", "neighbours_ang": "3 N at 2.161, 1 N at 2.171", "bader_charge_e": 1.55}]}, "structure_r2SCAN": {"space_group": "P3m1 (156)", "cell_ang": [[3.548, 0.0, 0.0], [1.774, 3.072, 0.0], [0.0, 0.0, 54.417]], "atoms_ang": ["In 0.000 0.000 -0.028", "N 0.000 0.000 2.142", "In 3.548 2.048 2.834", "N 3.548 2.048 5.003", "In 0.000 0.000 5.695", "N 0.000 0.000 7.865", "In 3.548 2.048 8.557", "N 3.548 2.048 10.726", "In 0.000 0.000 11.419", "N 0.000 0.000 13.588", "In 3.548 2.048 14.281", "N 3.548 2.048 16.450", "In 0.000 0.000 17.142", "N 0.000 0.000 19.311", "In 3.548 2.048 20.004", "N 3.548 2.048 22.173", "In 0.000 0.000 22.869", "N 0.000 0.000 25.044", "In 1.774 1.024 25.746", "N 1.774 1.024 27.920", "In 3.548 2.048 28.623", "N 3.548 2.048 30.798", "In 0.000 0.000 31.497", "N 0.000 0.000 33.665", "In 3.548 2.048 34.358", "N 3.548 2.048 36.527", "In 0.000 0.000 37.220", "N 0.000 0.000 39.389", "In 3.548 2.048 40.081", "N 3.548 2.048 42.251", "In 0.000 0.000 42.943", "N 0.000 0.000 45.113", "In 3.548 2.048 45.805", "N 3.548 2.048 47.974", "In 0.000 0.000 48.666", "N 0.000 0.000 50.836", "In 3.548 2.048 51.528", "N 3.548 2.048 53.697"]}, "run_times": ["r²SCAN relaxation of the perfect crystal, in the DFT code (4 atoms): 14 s on 8 vCPUs (AMD EPYC).", "r²SCAN relaxation of a fault, with single points of it and of the perfect crystal, in the DFT code (38 atoms): 259 s on 16 vCPUs (Intel Xeon 6975P-C).", "HSE06 single points on r²SCAN's structures, in the DFT code (38 atoms): 4,329 s on 16 vCPUs (Intel Xeon).", "PBEsol search for the perfect crystal's volume, in the DFT code (4 atoms): 5 s on 8 vCPUs (AMD EPYC).", "PBEsol single points on r²SCAN's structures, in the DFT code (38 atoms): 77 s on 16 vCPUs (AMD EPYC).", "LDA search for the perfect crystal's volume, in the DFT code (4 atoms): 6 s on 8 vCPUs (AMD EPYC).", "LDA single points on r²SCAN's structures, in the DFT code (38 atoms): 188 s on 16 vCPUs (Intel Xeon).", "TASK single points on r²SCAN's structures, in the DFT code (38 atoms): 288 s on 16 vCPUs (Intel Xeon)."]}